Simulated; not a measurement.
{"formula": "Ba2Cu2Al", "space_group": "Immm", "property": "Bader charges", "method": {"name": "r²SCAN, with Bader's analysis of the density", "program": "our DFT code", "known_error": "In our tests on over 100 crystals, our DFT code's and VASP's mean charges of an element differed by 0.01 e in the median, and by about 0.3 e at most, in perchlorates, where our DFT code's match a calculation with all the electrons."}, "notes": ["A Bader charge is not an oxidation state: in a salt it's usually smaller, and in an alloy it also counts how the atoms share the space.", "Our own script averages the atoms' charges, and gives any maximum of the density on a bond between two like atoms of a non-metal or metalloid to those atoms.", "Electrons between the atoms, as in an electride, count as an atom's unless the density has a maximum there."], "caution": "The crystal's structure or ground state is in some doubt; see the notes after the results.", "structure": {"cell": {"a": 4.402, "b": 6.38, "c": 10.075}, "sites": [["Ba", "4i", 0, 0, 0.3192], ["Cu", "4g", 0, 0.1901, 0], ["Al", "2b", 0, 0.5, 0.5]], "relaxed_in": "r²SCAN", "starting_structure": "a calculated one from the Alexandria database"}, "values": {"mean_charges_e": {"Ba": 1.09, "Cu": -1.24, "Al": 0.3}, "mean_basin_volumes_Å3": {"Ba": 30.9, "Cu": 28.0, "Al": 23.6}}, "ground_state": {"method": "r²SCAN", "program": "our DFT code", "energy_above_hull_meV_per_atom": 66, "magnetic_order": "none"}, "notes_on_the_results": {"notes": ["The remaining notes are on the crystal's structure and ground state.", "Another structure of this formula, one from Alexandria in space group R-3m, lies 61 meV per atom below the crystal."]}, "run_times": {"this_property": ["Our DFT code, r²SCAN single point with Bader charges (5 atoms, 648 k-points): 27 s on 4 vCPUs (Intel Xeon)."]}}